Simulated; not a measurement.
{"formula": "V6CS2", "space_group": "C2/m", "property": "vacancy", "of": {"defect": "S vacancy", "charge": 0}, "method": {"name": "r²SCAN supercell, relaxed in a fixed cell", "program": "dft", "known_error": "In 25 pure metals the vacancy's energy was 0.3 eV from the measured one on average and up to 1.1 eV off; no alloy or metallic compound was checked, and of magnetic compounds only two oxides, whose O vacancies were 0.3 and 0.9 eV too high."}, "notes": ["It is in a supercell of 72 atoms that repeats every 9.3 Å.", "In the compound the chemical potential of S is at most its element's, and wherever it is lower, the vacancy costs less by as much."], "values": {"formation_energy_with_its_atom_put_in_its_element_eV": 2.96, "the_same_with_no_atom_moved_eV": 3.22, "element_as": "orthorhombic S₈ (space group Fddd)", "change_of_net_moment_muB": 0.0}, "structure": {"cell": {"a": 9.848, "b": 3.068, "c": 7.038, "beta": 90.71}, "sites": [["V", "4i", 0.0439, 0, 0.7144], ["V", "4i", 0.3521, 0, 0.5671], ["V", "4i", 0.3732, 0, 0.9472], ["C", "2a", 0, 0, 0], ["S", "4i", 0.2667, 0, 0.2433]], "relaxed_in": "r²SCAN", "starting_structure": "a calculated one from the Alexandria database"}, "ground_state": {"method": "r²SCAN", "program": "dft", "energy_above_hull_meV_per_atom": 94, "magnetic_order": "none"}, "notes_on_the_results": {"notes": ["Relaxing moves the nearest atoms: 8 V by between 0.06 Å inwards and 0.08 Å outwards.", "A learned potential (PET-OMat) gave DFT its first guess, and found no other low minimum by pushing the atoms around this vacancy."]}, "run_times": {"this_property": ["The learned potential PET-OMat, relaxations of a supercell with a vacancy (71 atoms, 1 defect position): 31 s on 16 vCPUs (AMD EPYC).", "r²SCAN relaxation in a fixed cell, 2 runs (24 k-points, 5 steps): 47 s (72 atoms) and 56 s (71 atoms) on 16 vCPUs (AMD EPYC).", "r²SCAN single point, 5 runs: from 36 s (9 atoms, 1,280 k-points) to 4.8 min (71 atoms, 24 k-points, spin-polarised) on 16 vCPUs, summing to 13 min.", "r²SCAN single point (9 atoms, 192 k-points): 27 s on 4 vCPUs (AMD EPYC).", "Together these used 4.2 vCPU-hours.", "Its runs, timed or not, include those on the perfect crystal, but not any shared ones behind its element's energy."]}}